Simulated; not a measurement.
{"formula": "SrIn2As2", "space_group": "P6_3/mmc", "property": "electric field gradients and quadrupole couplings", "method": {"name": "r²SCAN+rVV10", "program": "dft", "known_error": "In our tests on 74 crystals, 83 quadrupole couplings of various elements lay typically 10% from the measured ones, and within 25% four times in five, though small ones can be far off."}, "notes": ["The gradients are for atoms at rest. Vzz is the tensor's principal value of largest size. A coupling is the size of eQVzz/h, for the isotope's tabulated quadrupole moment Q (Stone, IAEA, INDC(NDS)-0833, 2021).", "Spin–orbit coupling is left out, which can move the gradients at and beside In. In our tests it moved some heavy elements' by next to nothing, and Bi's in Bi₂Se₃ by over half."], "caution": "The crystal's structure or ground state is in some doubt; see the notes after the results.", "structure": {"cell": {"a": 4.229, "c": 18.13}, "sites": [["Sr", "2a", 0, 0, 0], ["In", "4f", "1/3", "2/3", 0.1733], ["As", "4f", "1/3", "2/3", 0.6087]], "relaxed_in": "r²SCAN+rVV10", "starting_structure": "a calculated one from the Materials Project"}, "values": {"sites": {"Sr": {"Vzz_1e21_V_per_m2": 0.42, "asymmetry": 0.0, "isotope": "87Sr", "quadrupole_coupling_size_MHz": 3.11, "highest_NQR_line_MHz": 0.518}, "In": {"Vzz_1e21_V_per_m2": -10.5, "asymmetry": 0.0, "isotope": "115In", "quadrupole_coupling_size_MHz": 195, "highest_NQR_line_MHz": 32.6}, "As": {"Vzz_1e21_V_per_m2": -6.7, "asymmetry": 0.0, "Vzz_axis": "along c", "isotope": "75As", "quadrupole_coupling_size_MHz": 50.4, "highest_NQR_line_MHz": 25.2}}}, "ground_state": {"method": "r²SCAN+rVV10", "program": "dft", "energy_above_hull_meV_per_atom": 0, "magnetic_order": "none"}, "notes_on_the_results": {"notes": ["By Löwdin's projections, As's p orbital along the axis of Vzz holds 1.37 electrons, and the two across it 1.25 each on average. These counts move charge from anions to cations, so they compare only between sites with like neighbours, and to about 0.03 electron. In our tests an imbalance of under 0.2 electron followed the gradient poorly.", "The remaining notes are on the crystal's structure and ground state.", "Learned potentials relaxed some other structures of this formula and put them higher, and DFT didn't calculate them, so one may still be lower.", "In r²SCAN+rVV10, a gap as narrow as this crystal's is often half the real one, or less."]}, "run_times": {"this_property": ["r²SCAN+rVV10 single point with electric field gradients, 2 runs (10 atoms): 10 s (900 k-points) and 16 s (1,805 k-points) on 16 vCPUs (AMD EPYC).", "r²SCAN+rVV10 single point (10 atoms, 432 k-points): 27 s on 4 vCPUs (AMD EPYC).", "Together these used 8.7 vCPU-minutes."]}}